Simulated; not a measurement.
{"formula": "RbGaPaBr6", "space_group": "P-31c", "property": "magnetic ground state among collinear orders", "method": {"name": "r²SCAN+rVV10", "program": "dft", "known_error": "On compounds of Ce, Yb and the actinides in our tests, it told rightly whether a magnet has a net moment or is an antiferromagnet in 29 of 41, and gave moments to 30 of 43 that have no magnetic order. Its competing phases and elements may have used any of our builds. Put on one zero, their energies agreed within 0.13 meV per atom in nine of ten, but about one magnetic run in fifty ended in another state."}, "notes": ["The moments are spins alone, and a site's is that within a sphere whose radius is about 0.4 of its atom's shortest bond.", "The values with spin–orbit coupling rest on a further run, with no atom moved and the spins started along c. All the others leave it out.", "Few compounds of Pa have been made, so a missing competing phase is likelier than usual.", "A partly filled 5f shell has several states in r²SCAN, and a calculation can end in one that is up to 0.1 eV per atom above the lowest, with another gap and another ranking of the magnetic orders.", "The moments on protactinium are the spins alone, without the orbital moment, which opposes the spin and is usually as large or larger. The real moments on protactinium, and their order, may be quite different, or they may vanish.", "This is the lowest state found from 12 collinear starts.", "r²SCAN puts the filled 5f levels of protactinium too high and the empty ones too low, so the real gap may be much wider than r²SCAN's, as it was by 1.5 to 2 eV in our tests of three dioxides.", "With spin–orbit coupling a gap in r²SCAN+rVV10 is usually too narrow, so it needn't be nearer the real one than the gap without."], "caution": "Some of these results are doubtful; see the notes after them.", "values": {"magnetic_order": "ferromagnetic", "kind_of_order_is_decided_in_this_method": false, "net_moment_μB_per_formula_unit": 1.0, "magnetisation_T": 0.033, "site_moments_μB": {"Pa": 0.97}, "with_spin_orbit": {"sizes_of_spin_moments_μB": {"Pa": 0.9}, "net_spin_moment_μB_per_formula_unit": 0.93}, "without_it_on_the_same_k_points": {"sizes_of_spin_moments_μB": {"Pa": 0.97}, "net_spin_moment_μB_per_formula_unit": 1.0}}, "structure": {"cell": {"a": 7.765, "c": 13.444}, "sites": [["Rb", "2b", 0, 0, 0], ["Ga", "2c", "1/3", "2/3", 0.25], ["Pa", "2d", "2/3", "1/3", 0.25], ["Br", "12i", 0.0255, 0.3832, 0.6305]], "relaxed_in": "r²SCAN+rVV10", "starting_structure": "a calculated one from the Alexandria database"}, "ground_state": {"method": "r²SCAN+rVV10", "program": "dft", "energy_above_hull_meV_per_atom": 61}, "notes_on_the_results": {"notes": ["The magnetic order is undecided, since the lowest states are too close to rank with confidence. One of them has opposed spins and no net moment, and the values are for another. The spins lie 7.8 Å or more apart and hardly couple, so they would be paramagnetic at all but the lowest temperatures."]}}